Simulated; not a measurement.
{"series": "N adatoms on metals' close-packed faces", "what_changes": "the substrate's metal", "about": "These values are gathered from the members' own records, and the series may have further members that aren't given here. A pair of members is compared in the methods that have both. The methods disagree on it if two put it in opposite orders, each by more than any stated margin, and it's otherwise too close to tell if one is within that margin. Signs are counted likewise. A percentage is null where the mean size is within the margin. Agreement between methods doesn't show that they're right.", "quantities": [{"quantity": "adsorption energy, in eV", "methods_and_checks": ["Plane-wave PAW in the DFT code. Sites and paths were searched on a learned potential that was corrected to each member's first method, and were converged in every semilocal one, while any hybrid's values are single points. An adsorption energy is from the clean slab and the free atom, and is negative where the atom binds. Against 26 measured adsorption energies of metal atoms, nearly all on metals, r²SCAN+rVV10's median error is 26% (0.53 eV; always guessing the measured median gives 15%), and it binds too strongly in 21. That misses our mark of 10%."], "members": [{"member": "Mg(0001)", "note": "Its own record lists a doubt, and the adatom is only metastable on the surface. A rearranged structure has an adsorption energy of -6.08 eV in r²SCAN+rVV10.", "r²SCAN+rVV10": -5.574, "PBEsol": -6.162, "RPBE": -5.418}, {"member": "Al(111)", "r²SCAN+rVV10": -6.308, "PBEsol": -6.838, "RPBE": -6.065}, {"member": "Ti(0001)", "note": "Its own record lists a doubt.", "PBEsol": -8.556, "r²SCAN+rVV10": -7.816, "RPBE": -7.647}, {"member": "Co(0001)", "RPBE": -5.116, "r²SCAN+rVV10": -5.027}, {"member": "fcc Co(111)", "note": "Its own record lists a doubt.", "RPBE": -5.118, "r²SCAN+rVV10": -5.205}, {"member": "Ni(111)", "RPBE": -4.978, "r²SCAN+rVV10": -5.101}, {"member": "Cu(111)", "r²SCAN+rVV10": -3.424, "PBEsol": -4.12, "RPBE": -3.303}, {"member": "Zn(0001)", "r²SCAN+rVV10": -3.717, "PBEsol": -4.408, "RPBE": -3.76}, {"member": "Zr(0001)", "note": "Its own record lists a doubt, and the adatom is only metastable on the surface. A rearranged structure has an adsorption energy of -9.21 eV in PBEsol.", "PBEsol": -8.527, "r²SCAN+rVV10": -7.953, "RPBE": -7.751}, {"member": "Ru(0001)", "note": "Its own record lists a doubt.", "r²SCAN+rVV10": -6.136, "PBEsol": -6.823, "RPBE": -5.905}, {"member": "Rh(111)", "note": "Its own record lists a doubt.", "PBEsol": -6.089, "r²SCAN+rVV10": -5.338, "RPBE": -5.176}, {"member": "Ag(111)", "r²SCAN+rVV10": -1.705, "PBEsol": -2.56, "RPBE": -1.72}, {"member": "Hf(0001)", "note": "Its own record lists a doubt.", "PBEsol": -8.63, "r²SCAN+rVV10": -8.125, "RPBE": -7.813}, {"member": "Re(0001)", "r²SCAN+rVV10": -6.51, "PBEsol": -7.179, "RPBE": -6.247}, {"member": "Os(0001)", "r²SCAN+rVV10": -6.024, "PBEsol": -6.725, "RPBE": -5.806}, {"member": "Ir(111)", "r²SCAN+rVV10": -5.035, "PBEsol": -5.782, "RPBE": -4.882}, {"member": "Pt(111)", "note": "Its own record lists a doubt.", "r²SCAN+rVV10": -4.624, "PBEsol": -5.339, "RPBE": -4.491}, {"member": "Au(111)", "r²SCAN+rVV10": -2.241, "PBEsol": -3.129, "RPBE": -2.238}], "agreement": {"margin": 0.02, "all methods": {"on_each_member's_sign": {"agree": 18, "disagree": 0}, "on_each_pair's_order": {"agree": 148, "disagree": 2, "too_close_to_tell": 3}}, "RPBE against r²SCAN+rVV10": {"on_each_member's_sign": {"agree": 18, "disagree": 0}, "on_each_pair's_order": {"agree": 150, "disagree": 1, "too_close_to_tell": 2}, "mean_difference": 0.135, "mean_absolute_difference_as_percent_of_the_mean_size": 2.8, "mean_absolute_difference_in_changes_between_members_as_percent_of_their_mean_size": 6.2}, "PBEsol against r²SCAN+rVV10": {"on_each_member's_sign": {"agree": 15, "disagree": 0}, "on_each_pair's_order": {"agree": 103, "disagree": 1, "too_close_to_tell": 1}, "mean_difference": -0.689, "mean_absolute_difference_as_percent_of_the_mean_size": 12.8, "mean_absolute_difference_in_changes_between_members_as_percent_of_their_mean_size": 5.3}}}, {"quantity": "barrier for hopping, in the easiest direction, in eV", "methods_and_checks": ["Plane-wave PAW in the DFT code. Sites and paths were searched on a learned potential that was corrected to each member's first method, and were converged in every semilocal one, while any hybrid's values are single points. A barrier for hopping is the highest saddle on the lowest route that was found from the adatom's lowest site to a copy of it, less that site's energy. On flat faces, mostly of metals, r²SCAN+rVV10's barriers have a median error of 26% against 87 measurements, which misses our mark of 20%."], "members": [{"member": "Al(111)", "r²SCAN+rVV10": 0.816, "PBEsol": 0.733, "RPBE": 0.79}, {"member": "Ti(0001)", "note": "Its own record lists a doubt.", "PBEsol": 0.475, "r²SCAN+rVV10": 0.47, "RPBE": 0.614}, {"member": "Co(0001)", "RPBE": 0.441, "r²SCAN+rVV10": 0.265}, {"member": "fcc Co(111)", "note": "Its own record lists a doubt.", "RPBE": 0.437, "r²SCAN+rVV10": 0.329}, {"member": "Ni(111)", "RPBE": 0.538, "r²SCAN+rVV10": 0.555}, {"member": "Cu(111)", "r²SCAN+rVV10": 0.272, "PBEsol": 0.286, "RPBE": 0.28}, {"member": "Zn(0001)", "r²SCAN+rVV10": 0.546, "PBEsol": 0.545, "RPBE": 0.57}, {"member": "Zr(0001)", "note": "Its own record lists a doubt, and the adatom is only metastable on the surface. A rearranged structure has an adsorption energy of -9.21 eV in PBEsol.", "PBEsol": 0.761, "r²SCAN+rVV10": 0.889, "RPBE": 0.941}, {"member": "Ru(0001)", "note": "Its own record lists a doubt.", "r²SCAN+rVV10": 0.949, "PBEsol": 0.943, "RPBE": 0.85}, {"member": "Rh(111)", "note": "Its own record lists a doubt.", "PBEsol": 0.764, "r²SCAN+rVV10": 0.755, "RPBE": 0.674}, {"member": "Ag(111)", "r²SCAN+rVV10": 0.281, "PBEsol": 0.342, "RPBE": 0.286}, {"member": "Hf(0001)", "note": "Its own record lists a doubt.", "PBEsol": 0.972, "r²SCAN+rVV10": 1.094, "RPBE": 1.02}, {"member": "Re(0001)", "r²SCAN+rVV10": 0.581, "PBEsol": 0.629, "RPBE": 0.548}, {"member": "Os(0001)", "r²SCAN+rVV10": 1.039, "PBEsol": 1.025, "RPBE": 0.93}, {"member": "Ir(111)", "r²SCAN+rVV10": 0.734, "PBEsol": 0.745, "RPBE": 0.638}, {"member": "Pt(111)", "note": "Its own record lists a doubt.", "r²SCAN+rVV10": 0.873, "PBEsol": 0.855, "RPBE": 0.756}, {"member": "Au(111)", "r²SCAN+rVV10": 0.665, "PBEsol": 0.687, "RPBE": 0.599}], "agreement": {"margin": 0.02, "RPBE against r²SCAN+rVV10": {"on_each_member's_sign": {"agree": 17, "disagree": 0}, "on_each_pair's_order": {"agree": 121, "disagree": 6, "too_close_to_tell": 9}, "mean_difference": -0.0118, "mean_absolute_difference_as_percent_of_the_mean_size": 11.1, "mean_absolute_difference_in_changes_between_members_as_percent_of_their_mean_size": 31.8}, "PBEsol against r²SCAN+rVV10": {"on_each_member's_sign": {"agree": 14, "disagree": 0}, "on_each_pair's_order": {"agree": 83, "disagree": 2, "too_close_to_tell": 6}, "mean_difference": -0.0144, "mean_absolute_difference_as_percent_of_the_mean_size": 5.4, "mean_absolute_difference_in_changes_between_members_as_percent_of_their_mean_size": 20.5}}}]}